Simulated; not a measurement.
{"material": "amorphous SiO₂/largely crystalline HfO₂ with an oxide layer of 75% Ce and 25% Ga", "family": "dipole layers between amorphous silica and largely crystalline hafnia", "design": {"dopant": "Ce", "codopant": "Ga", "share": 25}, "added_cations_1e14_per_cm2": {"Ce": 5.44, "Ga": 1.81}, "method": "Learned potentials made this structure. NEP89 quenched the two films, and PET-MAD relaxed them, and then, with every mass set to 25 u, melted the middle of the stack at 5000 K, held it at 3200 K for 4.5 ps, cooled it to 1400 K in 9 ps and then to 100 K, and relaxed it. r²SCAN at 500 eV (PAW, Γ point, dipole correction) then relaxed it for up to 12 steps, towards 0.12 eV/Å. Atoms tagged 0 stayed where the potentials put them, and those tagged 2 moved as one body. The undoped stacks' and crystalline oxides' values were calculated beforehand in the DFT code, with the same PAW files. A threshold shift is the vacuum step of a blank, which is the same stack with a layer of HfO₂, less this stack's.", "check_against_measurements": "This method missed its check: for six elements, differences between mean shifts were 0.32 V off, where 0.25 was allowed and predicting no change gives 0.44. That supports a large change's direction, and not its size. The other quantities are unchecked. No measured shift was compared for Ce. No measured shift was compared for Ga.", "limits": "There is no silicon channel, gate metal or fixed charge, and the layer was put at the interface by hand. The potentials have no explicit long-range electrostatics. PET-MAD's energies favour large dipoles more than r²SCAN's do, so it probably exaggerates differences between layers. The slab's free faces can set its gap. The melt's height is fixed by an assumed volume for each oxide, which the added thickness mostly repeats.", "note": "This is one small glass. Its step scatters from glass to glass by 0.6 to 1.2 V, depending on the layer, so only the mean of many is a prediction. A state's shares are as the DFT code divides it among the atoms, and another division would give other shares.", "zero_of_the_shifts": "The blank only adds HfO₂ to HfO₂, which should shift nothing, yet its vacuum step lies 0.26 ± 0.05 V from that of the stack with no layer, for an unknown cause. So the zero of these shifts is unsure by about that much, and those from the blank were mostly more negative than the measured ones.", "threshold_shift_of_all_cells_V": {"mean": -0.463, "standard_error": 0.065, "cells": 123, "mean_from_the_stack_with_no_layer": -0.201}, "r2SCAN": {"vacuum_step_hafnia_less_silica_eV": -0.244, "slab_gap_eV": 1.533, "highest_filled_state_shares": {"Si": 0.0, "O": 0.94, "Hf": 0.05, "Ce": 0.01, "Ga": 0.0}, "lowest_empty_state_shares": {"Si": 0.0, "O": 0.04, "Hf": 0.0, "Ce": 0.96, "Ga": 0.0}, "threshold_shift_V": -0.152, "largest_force_left_eV_per_angstrom": 0.086, "dopants": {"Ce": {"effective_coordination_number": 4.37, "oxygen_bond_angstrom": 2.195, "share_of_its_oxygens_on_Si": 0.41, "share_of_its_oxygens_on_Hf": 0.56}, "Ga": {"effective_coordination_number": 3.95, "oxygen_bond_angstrom": 1.862, "share_of_its_oxygens_on_Si": 0.17, "share_of_its_oxygens_on_Hf": 0.33}}, "Si_O_Si_bridges": 39, "oxygens_on_one_Si": 18, "O_O_bonds": 0}, "structure_from_the_learned_potentials": {"cell_angstrom": [10.5, 10.5, 30.0], "elements": "Si O O Si Si Si Si O O Si Si O Si O O O O O O Si O O Si O O O O Si O Si O Si O O O O O O Si O O O Si O Si O Si Si O Si O Si Si O O Si O O O O O O O Si O Si O O O O O O O O O O Hf O O O O O O Hf Hf O Hf Hf Hf Hf O Hf O O Hf Hf Hf O O O O O O Hf Hf O O O O O O O Hf O O Hf O O O O O Hf O Hf O O O O O O O Hf O Hf O Hf Hf O O O Hf O Hf Hf Ce O O Ce O O Ce Ce O O O O O Ga O O O Ce O O O Ga Ce", "tags": "11100111110010101000110110011010100010101011100001110010100110110111010111121121121111111211121121112122112111212211122121112212122112112111221111111111111111111111111", "positions_angstrom": [[8.233, 0.453, 16.809], [3.387, 4.929, 10.278], [3.459, 8.374, 13.492], [3.596, 3.694, 6.48], [5.059, 10.08, 8.299], [6.198, 5.973, 12.825], [3.306, 5.811, 11.602], [1.935, 4.391, 17.95], [0.922, 8.275, 20.454], [0.641, 7.311, 11.932], [6.963, 6.134, 8.067], [6.933, 4.547, 8.357], [9.507, 9.638, 10.821], [4.485, 0.013, 5.089], [6.874, 3.124, 10.663], [4.47, 0.942, 7.603], [7.212, 9.677, 16.765], [0.477, 1.61, 7.746], [4.698, 9.013, 7.152], [1.615, 8.083, 6.938], [8.08, 8.811, 14.168], [0.01, 5.909, 9.137], [4.222, 6.594, 6.432], [0.904, 4.052, 11.408], [9.123, 4.014, 9.915], [10.227, 4.294, 7.089], [6.672, 10.283, 8.466], [3.33, 1.442, 11.472], [2.685, 2.469, 12.534], [5.058, 1.201, 6.086], [8.431, 7.512, 17.618], [3.952, 9.093, 5.688], [9.968, 0.057, 9.58], [4.401, 7.62, 5.152], [2.312, 8.982, 5.729], [0.42, 6.954, 6.866], [2.213, 7.027, 11.352], [8.428, 6.353, 7.364], [3.067, 3.664, 9.336], [5.656, 6.439, 7.175], [0.294, 8.763, 11.311], [4.059, 3.789, 8.027], [7.38, 3.142, 12.218], [3.462, 2.299, 10.085], [7.721, 3.46, 9.307], [4.502, 2.638, 5.635], [7.608, 0.792, 7.567], [0.862, 3.185, 7.564], [8.03, 2.126, 8.438], [7.175, 7.752, 10.773], [2.073, 6.915, 17.128], [10.343, 4.929, 10.459], [9.959, 5.845, 7.605], [2.048, 3.235, 6.463], [8.507, 8.481, 10.283], [10.395, 0.1, 8.0], [6.669, 7.02, 9.414], [1.39, 3.783, 8.99], [3.802, 5.15, 5.831], [4.359, 9.526, 9.601], [2.346, 0.175, 11.27], [8.996, 0.065, 7.138], [7.107, 4.34, 16.71], [1.784, 3.783, 12.772], [0.916, 9.347, 7.739], [8.573, 4.78, 16.037], [8.962, 3.076, 12.434], [6.27, 8.876, 11.624], [6.688, 1.162, 6.251], [4.802, 6.321, 11.938], [2.917, 7.122, 7.347], [4.843, 3.478, 18.331], [1.612, 1.215, 15.555], [1.237, 3.761, 20.423], [8.804, 7.284, 20.958], [6.701, 0.301, 24.911], [7.308, 7.717, 15.76], [6.341, 1.955, 20.074], [8.631, 6.077, 23.271], [8.397, 6.152, 15.22], [3.935, 2.574, 20.782], [9.895, 4.037, 22.529], [0.308, 2.52, 17.361], [6.874, 10.338, 20.176], [8.342, 6.3, 19.187], [3.249, 9.32, 15.907], [4.31, 1.591, 19.011], [5.131, 6.894, 20.381], [0.173, 2.391, 21.589], [5.228, 5.877, 23.78], [10.384, 5.93, 19.642], [5.495, 2.415, 22.046], [5.36, 10.291, 18.681], [3.541, 9.468, 23.739], [5.078, 9.946, 16.582], [10.338, 6.012, 21.871], [7.567, 7.655, 22.565], [3.663, 0.036, 20.762], [9.558, 10.484, 17.588], [1.57, 9.592, 18.275], [6.613, 4.878, 24.754], [4.244, 3.088, 14.807], [0.333, 7.578, 23.035], [5.461, 9.92, 23.72], [2.68, 9.0, 19.892], [6.426, 8.472, 20.827], [7.375, 2.744, 22.821], [6.124, 6.158, 22.014], [9.612, 5.13, 17.245], [3.584, 7.837, 21.458], [1.953, 2.54, 22.655], [4.051, 5.366, 16.284], [2.705, 0.612, 22.483], [6.026, 7.948, 23.891], [6.358, 5.887, 19.125], [6.888, 10.28, 13.033], [3.792, 5.332, 20.152], [6.346, 0.333, 22.103], [4.587, 4.164, 22.757], [5.411, 7.9, 16.401], [3.474, 6.609, 24.283], [2.857, 4.174, 21.548], [3.871, 7.658, 18.907], [0.519, 0.913, 18.646], [8.509, 9.334, 23.182], [9.853, 0.869, 22.626], [9.866, 2.235, 19.73], [8.866, 2.464, 24.86], [5.78, 0.012, 14.714], [1.802, 5.703, 22.248], [4.421, 1.355, 23.307], [6.831, 3.431, 18.504], [8.39, 4.279, 19.421], [8.143, 0.993, 23.741], [8.455, 0.867, 15.248], [10.194, 9.443, 21.751], [8.267, 4.12, 23.956], [1.062, 0.544, 20.71], [8.78, 10.079, 20.303], [2.456, 1.591, 18.419], [2.424, 7.736, 23.038], [1.42, 9.667, 22.787], [3.383, 5.673, 18.11], [0.016, 3.987, 18.744], [2.488, 2.838, 16.366], [7.367, 6.57, 11.879], [6.535, 4.369, 12.985], [3.754, 9.115, 11.552], [2.785, 5.078, 12.95], [5.957, 6.722, 14.228], [3.685, 7.101, 15.144], [9.949, 1.963, 14.069], [10.114, 6.142, 11.525], [0.427, 10.318, 13.811], [0.567, 7.439, 13.526], [7.419, 1.713, 17.513], [4.526, 1.402, 16.796], [9.948, 8.778, 14.112], [0.29, 8.724, 15.812], [4.681, 0.666, 11.999], [1.038, 3.564, 14.171], [0.308, 7.865, 17.748], [8.721, 10.428, 12.017], [6.85, 1.833, 13.062], [8.864, 3.494, 15.13], [1.659, 9.938, 15.226], [5.998, 2.49, 15.226]]}, "structure_after_r2SCAN": {"cell_angstrom": [10.5, 10.5, 30.0], "elements": "Si O O Si Si Si Si O O Si Si O Si O O O O O O Si O O Si O O O O Si O Si O Si O O O O O O Si O O O Si O Si O Si Si O Si O Si Si O O Si O O O O O O O Si O Si O O O O O O O O O O Hf O O O O O O Hf Hf O Hf Hf Hf Hf O Hf O O Hf Hf Hf O O O O O O Hf Hf O O O O O O O Hf O O Hf O O O O O Hf O Hf O O O O O O O Hf O Hf O Hf Hf O O O Hf O Hf Hf Ce O O Ce O O Ce Ce O O O O O Ga O O O Ce O O O Ga Ce", "tags": "11100111110010101000110110011010100010101011100001110010100110110111010111121121121111111211121121112122112111212211122121112212122112112111221111111111111111111111111", "positions_angstrom": [[7.815, 0.556, 16.752], [3.284, 4.991, 10.257], [3.276, 8.456, 13.423], [3.596, 3.694, 6.48], [5.059, 10.08, 8.299], [5.968, 6.114, 12.785], [3.133, 5.876, 11.569], [1.516, 4.491, 17.911], [0.417, 8.409, 20.389], [0.444, 7.391, 11.955], [6.963, 6.134, 8.067], [6.933, 4.547, 8.357], [9.349, 9.751, 10.828], [4.485, 0.013, 5.089], [6.788, 3.159, 10.638], [4.47, 0.942, 7.603], [6.795, 9.786, 16.703], [0.477, 1.61, 7.746], [4.698, 9.013, 7.152], [1.615, 8.083, 6.938], [7.742, 8.915, 14.106], [-0.009, 5.916, 9.147], [4.222, 6.594, 6.432], [0.807, 4.123, 11.421], [9.075, 4.026, 9.912], [10.227, 4.294, 7.089], [6.672, 10.283, 8.466], [3.305, 1.505, 11.489], [2.634, 2.548, 12.529], [5.058, 1.201, 6.086], [7.989, 7.62, 17.572], [3.952, 9.093, 5.688], [9.928, 0.087, 9.573], [4.401, 7.62, 5.152], [2.312, 8.982, 5.729], [0.42, 6.954, 6.866], [2.007, 7.071, 11.353], [8.428, 6.353, 7.364], [3.051, 3.691, 9.33], [5.656, 6.439, 7.175], [0.115, 8.861, 11.374], [4.059, 3.789, 8.027], [7.193, 3.297, 12.213], [3.491, 2.361, 10.115], [7.686, 3.454, 9.304], [4.502, 2.638, 5.635], [7.608, 0.792, 7.567], [0.862, 3.185, 7.564], [8.03, 2.126, 8.438], [7.043, 7.838, 10.76], [1.609, 7.02, 17.124], [10.24, 4.984, 10.483], [9.959, 5.845, 7.605], [2.048, 3.235, 6.463], [8.379, 8.572, 10.291], [10.395, 0.1, 8.0], [6.645, 7.025, 9.406], [1.39, 3.783, 8.99], [3.802, 5.15, 5.831], [4.287, 9.566, 9.57], [2.296, 0.266, 11.282], [8.996, 0.065, 7.138], [6.701, 4.452, 16.661], [1.684, 3.828, 12.776], [0.916, 9.347, 7.739], [8.166, 4.899, 15.99], [8.774, 3.29, 12.464], [6.094, 8.958, 11.552], [6.688, 1.162, 6.251], [4.611, 6.473, 11.844], [2.917, 7.122, 7.347], [4.392, 3.581, 18.252], [1.167, 1.331, 15.573], [0.719, 3.907, 20.396], [8.297, 7.386, 20.921], [6.188, 0.412, 24.87], [6.917, 7.837, 15.672], [5.87, 2.066, 20.012], [8.118, 6.188, 23.23], [8.018, 6.265, 15.162], [3.439, 2.68, 20.729], [9.382, 4.148, 22.488], [-0.131, 2.647, 17.316], [6.373, 10.436, 20.152], [7.824, 6.434, 19.155], [2.835, 9.425, 15.837], [3.857, 1.702, 18.968], [4.633, 7.001, 20.364], [-0.341, 2.502, 21.544], [4.716, 5.988, 23.739], [9.892, 6.095, 19.552], [4.978, 2.533, 22.015], [4.896, 10.405, 18.603], [3.029, 9.579, 23.698], [4.674, 10.079, 16.499], [9.824, 6.114, 21.844], [7.055, 7.766, 22.523], [3.188, 0.137, 20.717], [9.1, 10.611, 17.597], [1.115, 9.714, 18.231], [6.101, 4.989, 24.713], [3.94, 3.29, 14.817], [-0.179, 7.689, 22.994], [4.948, 10.03, 23.679], [2.205, 9.114, 19.854], [5.913, 8.58, 20.793], [6.862, 2.854, 22.78], [5.618, 6.258, 21.97], [9.194, 5.254, 17.195], [3.076, 7.943, 21.419], [1.44, 2.651, 22.614], [3.627, 5.506, 16.269], [2.193, 0.723, 22.442], [5.514, 8.059, 23.85], [5.845, 6.028, 19.059], [6.588, 10.462, 12.943], [3.295, 5.44, 20.128], [5.834, 0.444, 22.062], [4.074, 4.275, 22.716], [4.995, 8.037, 16.29], [2.962, 6.72, 24.241], [2.346, 4.28, 21.522], [3.4, 7.783, 18.866], [0.074, 1.049, 18.608], [7.997, 9.445, 23.141], [9.341, 0.98, 22.585], [9.379, 2.367, 19.664], [8.353, 2.575, 24.819], [5.462, 0.201, 14.661], [1.289, 5.814, 22.207], [3.909, 1.466, 23.266], [6.383, 3.527, 18.466], [7.908, 4.419, 19.365], [7.631, 1.104, 23.7], [8.133, 0.948, 15.205], [9.678, 9.544, 21.735], [7.755, 4.231, 23.914], [0.586, 0.697, 20.672], [8.265, 10.173, 20.284], [2.017, 1.712, 18.364], [1.912, 7.847, 22.997], [0.907, 9.778, 22.746], [2.948, 5.8, 18.09], [-0.438, 4.116, 18.693], [2.122, 2.969, 16.337], [7.198, 6.697, 11.916], [6.267, 4.5, 12.902], [3.597, 9.11, 11.48], [2.667, 5.147, 12.939], [5.629, 6.82, 14.185], [3.275, 7.213, 15.098], [9.646, 2.079, 14.094], [9.94, 6.21, 11.513], [0.077, 10.39, 13.808], [0.339, 7.521, 13.551], [6.949, 1.834, 17.383], [4.08, 1.517, 16.7], [9.609, 8.833, 14.082], [-0.165, 8.819, 15.825], [4.655, 0.707, 11.997], [0.883, 3.616, 14.146], [-0.154, 7.941, 17.779], [8.484, 10.579, 11.95], [6.676, 2.006, 13.082], [8.489, 3.598, 15.107], [1.21, 10.048, 15.298], [5.661, 2.597, 15.187]]}, "run_times": ["melt and quench of 2 cells with the learned potential PET-MAD, 64 runs (167 atoms): 2,063 to 5,001 s each on 4 vCPUs (AMD EPYC, Intel Xeon).", "r²SCAN relaxation, 128 runs (167 atoms): 434 to 13,799 s each on 16 vCPUs (AMD EPYC, Intel Xeon).", "HSE06 single point, 4 runs (167 atoms): 563 to 1,136 s each on 16 vCPUs (AMD EPYC, Intel Xeon)."]}